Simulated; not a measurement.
{"formula": "Na2LuMoO4(PO4)", "space_group": "Ibca", "property": "point defect", "of": {"defect": "Mg on Lu's site"}, "method": {"name": "r²SCAN supercell at one k-point, searched from several starting structures in PBEsol, relaxed in VASP, given its energies by single points in our DFT code, corrected for its size, and set against HSE06's band edges", "program": "VASP 6.6.1 for the supercells' structures, with our DFT code for their energies, our DFT code for the band edges and the permittivity, and pydefect 0.10.1 for the correction", "known_error": "Twenty-four acceptors' levels were 0.26 eV from measured ones on average, and mostly too deep, and localised holes were up to 0.8 eV too deep; formation energies were 0.5 eV off for Schottky and Frenkel pairs, nearly all in halides, and a like calculation of neutral oxygen vacancies was 0.8 eV off. All those tests but the oxygen vacancies' had VASP's energies for the supercells, and not our DFT code's. The cells weren't relaxed again in our DFT code, which would usually change the energies only slightly. A capture's relaxation and emission peak are more sensitive to that."}, "notes": ["Charges from +1 to −1 were calculated, in a supercell of 104 atoms whose images lie 11.3 Å apart. There, at one mean-value k-point, away from Γ, VASP relaxed nine defect structures with PBEsol, and then, with r²SCAN, the best at each charge that the defect held. A relaxation stops, often at its first step in the second functional, once it is predicted to gain under 4 meV more in the first or 8 meV in the second, and that gain is counted. One that runs out of steps may have up to 50 meV left. The size correction (after Kumagai and Oba) uses a static permittivity of 6 to 26 by axis.", "Only the nearest neighbours are listed, so longer bonds may be left out. In such a compound of Mo, HSE06's gap may be too wide as well as too narrow, and the levels' depths err with it. The edges' error also passes into the formation energies of charged states, and of those with a shallow or localised carrier.", "The remaining notes are on the crystal's structure and ground state.", "In a wide-gap oxide of Ti, V, Nb, Ta, Mo or W, the gap in r²SCAN is typically 0 to 15% below the measured edge of absorption, by our tests."], "caution": "Some of these results are doubtful; see the notes after them.", "structure": {"cell": {"a": 6.772, "b": 11.962, "c": 17.936}, "sites": [["Na", "16f", 0.0077, 0.0588, 0.1536], ["Lu", "8d", 0.25, 0.3207, 0], ["Mo", "8e", 0, 0.25, 0.3239], ["P", "8d", 0.25, 0.0676, 0], ["O", "16f", 0.0387, 0.1296, 0.7701], ["O", "16f", 0.0728, 0.1482, 0.0069], ["O", "16f", 0.214, 0.2278, 0.3802], ["O", "16f", 0.2402, 0.009, 0.5684]], "relaxed_in": "r²SCAN", "starting_structure": "a calculated one from the Materials Project"}, "values": {"host_band_gap_eV": 5.71, "stable_charges": [0, -1], "further_charges_may_be_stable": true, "transition_levels": [{"charges": "0/-1", "above_valence_band_eV": 2.02, "below_conduction_band_eV": 3.69, "kind": "hole localised at the defect"}], "formation_energy_with_fermi_level_at_valence_band_top_eV": {"0": 1.43, "-1": 3.45}, "formation_energy_with_fermi_level_in_mid_gap_eV": 0.6, "growth_for_these_energies": {"favours_the_defect": "most", "chemical_potentials_from_elements_at_0_K_eV": {"Mg": -5.32, "Lu": -8.95}, "in_equilibrium_with": ["the phases into which the crystal would decompose, in its place", "O₂ gas at 1000 K and 1 bar", "solid LuPO₄ from the Materials Project", "solid Na₂MoO₄ from the Materials Project", "solid Na₂Mo₂O₇ from the Materials Project", "solid NaMgPO₄ from the Materials Project"]}, "unpaired_electrons": {"0": 1, "-1": 0}, "capture_of_a_carrier": {"charge_before": 0, "captures": "electron", "zero_phonon_line_eV": 3.69, "relaxation_energy_eV": 1.63, "mean_phonon_energy_meV": 75, "huang_rhys_factor": null, "classical_barrier_to_nonradiative_capture_eV": 0.65, "emission_peak_if_radiative_eV": 2.06, "emission_width_at_300_K_eV": 0.87}}, "ground_state": {"method": "r²SCAN", "program": "our DFT code", "energy_above_hull_meV_per_atom": 19, "magnetic_order": "none"}, "notes_on_the_results": {"notes": ["Aligned by the mean electrostatic potential, HSE06's valence-band top lies 0.80 eV below r²SCAN's, and its conduction-band bottom 0.37 eV above r²SCAN's, whose gap is 4.55 eV with the supercell's settings. Unless it is said below, a deep level stays put while those edges move, so its depth changes by that edge's shift.", "The formation energies and levels are from single points in our DFT code with r²SCAN, at the same k-point, on the structures that VASP relaxed: the perfect cell's and the defect's at charges of +1, 0 and −1, and also as the trapped hole distorts it. The elements' energies are our DFT code's too, as the chemical potentials are. The structures, the spins, the orbitals that decide which states count and the relaxation that follows a capture are VASP's. So are r²SCAN's own gap and band edges above, and the energy by which the perfect crystal traps a carrier, which therefore compares only roughly with the energies here.", "At the level (0/−1) the hole is localised on a single O (one with 1 Mg, 2 Na and 1 P neighbours). Its energy is taken from the orbital that it empties, in the distorted cell with that orbital filled, since r²SCAN would spread it out, and moves with the valence-band top from r²SCAN to HSE06. It isn't known whether the defect can turn positive, since no starting structure put a second hole into the first one's distortion.", "At a charge of −1, it has 8 O at 2.15 to 2.47 Å, where Lu had 8 O at 2.22 to 2.39 Å. At a charge of 0 the defect has the localised hole. 70% of its orbital is on one O, with 21% on another O nearby. The first O's bond to P, of 1.52 Å, lengthens by 0.05 Å, its 2 bonds to Na, of 2.34 to 2.37 Å, lengthen by between 0.06 and 0.13 Å, and its bond to Mg, of 2.37 Å, lengthens by 0.82 Å. The O moves 0.59 Å relative to those neighbours.", "These energies put the crystal 19 meV per atom above its competing phases of other formulas, which is within the functional's error, so it is taken as level with them, which narrows the chemical potentials' range or fixes them.", "At a charge of 0 the defect can capture an electron from the conduction-band bottom, which frees 3.69 eV. The atoms then move, by 6.5 amu^½ Å in mass-weighted distance, and give 1.63 eV to phonons, so the emission peaks at 2.06 eV. Of that relaxation, 0.47 eV is the correction for the cell's size, mostly for the ions' polarisation beyond it. The motion and its forces are only those within the cell. By the forces that set off that motion, the phonons' mean energy is 75 meV, and so the Huang–Rhys factor is 22. That makes the band 0.82 eV wide at half its height in the cold, and 0.87 eV at 300 K. The two states' parabolas cross 0.65 eV up, which is the classical barrier to capture without light. Any error in HSE06's gap passes into these energies. Stiff modes rule the phonons' mean energy, and far softer ones the atoms' motion, so that Huang–Rhys factor can't be trusted. The electron is taken from its band's edge, though by this method it first traps itself in this crystal, by 1.40 eV, which would lower the zero-phonon line by as much. In our tests in GaN, this method's emission peaks were 0.15 to 0.9 eV too low.", "By this method a hole also traps itself in the perfect crystal, by 0.95 eV, so no more than the rest of its depth binds it to the defect.", "O₂ is taken as no richer than at 1000 K and 1 bar, and all else is at 0 K. With the Fermi level less than 2.26 eV below the conduction-band bottom its energy is below zero, so it would form until it had pushed the Fermi level back."]}, "run_times": {"this_property": ["Our DFT code, r²SCAN single point (52 atoms, 16 k-points): 37 s on 4 vCPUs (Intel Xeon).", "Our DFT code, HSE06 single point with band energies (52 atoms, 16 k-points, bands at 2 k-points): 4.6 min on 32 vCPUs (Intel Xeon).", "Our DFT code, r²SCAN single point with band energies (52 atoms, 45 k-points, bands at 4 k-points): 22 s on 16 vCPUs (Intel Xeon).", "Our DFT code, r²SCAN DFPT Γ-point phonons, permittivity and Born charges with their ground state (52 atoms, 16 k-points, further k-points of its own for the field's response): 9.2 min on 16 vCPUs (Intel Xeon).", "pydefect, finite-size charge corrections, 17 runs: 2 to 4 s each on 4 vCPUs, summing to 45 s.", "Our DFT code, r²SCAN single point, 5 runs (104 atoms, 1 k-point): from 31 s to 2.3 min (charged cell) on 4 vCPUs (Intel Xeon), summing to 7.2 min.", "Our DFT code, r²SCAN single point with band energies (52 atoms, 45 k-points, bands at 12 k-points): 93 s on 4 vCPUs (Intel Xeon).", "Its runs, timed or not, include those on the perfect crystal, and any on an element, but not those behind its hull of competing phases."]}}